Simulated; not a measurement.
{"series": "added HF, on bare Si(111), with adatoms and rest atoms (2×2)", "what_changes": "the coverage", "about": "These values are gathered from the members' own records, and the series may have further members that aren't given here. A pair of members is compared in the methods that have both. The methods disagree on it if two put it in opposite orders, each by more than any stated margin, and it's otherwise too close to tell if one is within that margin. Signs are counted likewise. A percentage is null where the mean size is within the margin. Agreement between methods doesn't show that they're right.", "quantities": [{"quantity": "the mean energy of HF(g) → HF(surface, split or whole), in eV", "methods_and_checks": ["r²SCAN+rVV10, on the lowest structures that a search on learned potentials and DFT's relaxations found. A mean or a change counts from the starting surface. RPBE, rev-vdW-DF2 and HSE06 are single points on the r²SCAN+rVV10 structures and lattice, and of those only rev-vdW-DF2 has dispersion. The cell keeps the untreated lattice, so a modified layer can be strained. Energies have no zero-point, thermal or spin–orbit terms, and none is a barrier. Against measurements, r²SCAN+rVV10 overbound atoms on metals by a mean 12% of their bonds (28% for halogens), where RPBE erred by 5%, and its shifts of levels were off by 38%. Both missed our marks. No binding energy was checked on a semiconductor."], "members": [{"member": "0.7 per nm², or 1/12 for each (1×1) cell of the unreconstructed face", "note": "Back bonds broken in the cell: 6. Added atoms that lie beneath a neighbour: 0. Atoms other than H, N, O, S and halogens that lie over 1.2 Å from the starting places that they best match: 2 Si (up to 3.8 Å). Still whole: 0 of the 1 HF. New bonds among the surface's own atoms: 6 Si–Si.", "r²SCAN+rVV10": -3.22, "RPBE": -2.63, "rev-vdW-DF2": -2.82, "HSE06": -3.13}, {"member": "2.0 per nm², or 1/4 for each (1×1) cell of the unreconstructed face", "note": "Back bonds broken in the cell: 6. Added atoms that lie beneath a neighbour: 0. Atoms other than H, N, O, S and halogens that lie over 1.2 Å from the starting places that they best match: 2 Si (up to 3.8 Å). Still whole: 0 of the 3 HF. New bonds among the surface's own atoms: 4 Si–Si.", "r²SCAN+rVV10": -3.22, "RPBE": -2.72, "rev-vdW-DF2": -2.9, "HSE06": -3.19}, {"member": "3.9 per nm², or 1/2 for each (1×1) cell of the unreconstructed face", "note": "Back bonds broken in the cell: 9. Added atoms that lie beneath a neighbour: 0. Atoms other than H, N, O, S and halogens that lie over 1.2 Å from the starting places that they best match: 3 Si (up to 3.4 Å). Still whole: 0 of the 6 HF. New bonds among the surface's own atoms: 3 Si–Si.", "r²SCAN+rVV10": -2.91, "RPBE": -2.38, "rev-vdW-DF2": -2.65, "HSE06": -2.78}, {"member": "5.9 per nm², or 3/4 for each (1×1) cell of the unreconstructed face", "note": "Back bonds broken in the cell: 9. Added atoms that lie beneath a neighbour: 0. Atoms other than H, N, O, S and halogens that lie over 1.2 Å from the starting places that they best match: 3 Si (up to 2.5 Å). Still whole: 0 of the 9 HF.", "r²SCAN+rVV10": -2.8, "RPBE": -2.27, "rev-vdW-DF2": -2.55, "HSE06": -2.65}, {"member": "7.8 per nm², or 1 for each (1×1) cell of the unreconstructed face", "note": "Back bonds broken in the cell: 12. Added atoms that lie beneath a neighbour: 0. Atoms other than H, N, O, S and halogens that lie over 1.2 Å from the starting places that they best match: 5 Si (up to 4.2 Å; 2 lifted by over 1.5 Å, and at most 3.3). Still whole: 0 of the 12 HF.", "r²SCAN+rVV10": -2.3, "RPBE": -1.81, "rev-vdW-DF2": -2.08, "HSE06": -2.13}], "agreement": {"margin": 0.03, "all methods": {"on_each_member's_sign": {"agree": 5, "disagree": 0}, "on_each_pair's_order": {"agree": 9, "disagree": 0, "too_close_to_tell": 1}}, "RPBE against r²SCAN+rVV10": {"on_each_member's_sign": {"agree": 5, "disagree": 0}, "on_each_pair's_order": {"agree": 9, "disagree": 0, "too_close_to_tell": 1}, "mean_difference": 0.528, "mean_absolute_difference_as_percent_of_the_mean_size": 18.3, "mean_absolute_difference_in_changes_between_members_as_percent_of_their_mean_size": 10.2}, "rev-vdW-DF2 against r²SCAN+rVV10": {"on_each_member's_sign": {"agree": 5, "disagree": 0}, "on_each_pair's_order": {"agree": 9, "disagree": 0, "too_close_to_tell": 1}, "mean_difference": 0.29, "mean_absolute_difference_as_percent_of_the_mean_size": 10.0, "mean_absolute_difference_in_changes_between_members_as_percent_of_their_mean_size": 19.0}, "HSE06 against r²SCAN+rVV10": {"on_each_member's_sign": {"agree": 5, "disagree": 0}, "on_each_pair's_order": {"agree": 9, "disagree": 0, "too_close_to_tell": 1}, "mean_difference": 0.114, "mean_absolute_difference_as_percent_of_the_mean_size": 3.9, "mean_absolute_difference_in_changes_between_members_as_percent_of_their_mean_size": 15.0}}}, {"quantity": "the rise of the vacuum level over the slab's inside, in eV", "methods_and_checks": ["r²SCAN+rVV10, on the lowest structures that a search on learned potentials and DFT's relaxations found. A mean or a change counts from the starting surface. RPBE, rev-vdW-DF2 and HSE06 are single points on the r²SCAN+rVV10 structures and lattice, and of those only rev-vdW-DF2 has dispersion. The cell keeps the untreated lattice, so a modified layer can be strained. Energies have no zero-point, thermal or spin–orbit terms, and none is a barrier. Against measurements, r²SCAN+rVV10 overbound atoms on metals by a mean 12% of their bonds (28% for halogens), where RPBE erred by 5%, and its shifts of levels were off by 38%. Both missed our marks. No binding energy was checked on a semiconductor. A rebuilt layer's shift of levels depends on the structure that its search ended in, which all the methods share. In 76 such layers a second search moved it by a mean 22% (0.24 eV) in r²SCAN+rVV10, and by up to 2 eV, with a change of sign. It moved 78 plain overlayers' shifts by a mean 4%, and seven of those by 0.05 to 0.5 eV."], "members": [{"member": "0.7 per nm², or 1/12 for each (1×1) cell of the unreconstructed face", "r²SCAN+rVV10": 0.05, "RPBE": 0.07, "rev-vdW-DF2": 0.07, "HSE06": 0.09}, {"member": "2.0 per nm², or 1/4 for each (1×1) cell of the unreconstructed face", "r²SCAN+rVV10": 0.24, "RPBE": 0.27, "rev-vdW-DF2": 0.3, "HSE06": 0.34}, {"member": "3.9 per nm², or 1/2 for each (1×1) cell of the unreconstructed face", "r²SCAN+rVV10": 0.46, "RPBE": 0.48, "rev-vdW-DF2": 0.5, "HSE06": 0.58}, {"member": "5.9 per nm², or 3/4 for each (1×1) cell of the unreconstructed face", "r²SCAN+rVV10": 0.59, "RPBE": 0.63, "rev-vdW-DF2": 0.66, "HSE06": 0.72}, {"member": "7.8 per nm², or 1 for each (1×1) cell of the unreconstructed face", "r²SCAN+rVV10": 0.95, "RPBE": 0.96, "rev-vdW-DF2": 1.0, "HSE06": 1.11}], "agreement": {"margin": 0.03, "all methods": {"on_each_member's_sign": {"agree": 5, "disagree": 0}, "on_each_pair's_order": {"agree": 10, "disagree": 0}}, "RPBE against r²SCAN+rVV10": {"on_each_member's_sign": {"agree": 5, "disagree": 0}, "on_each_pair's_order": {"agree": 10, "disagree": 0}, "mean_difference": 0.024, "mean_absolute_difference_as_percent_of_the_mean_size": 5.2, "mean_absolute_difference_in_changes_between_members_as_percent_of_their_mean_size": 3.3}, "rev-vdW-DF2 against r²SCAN+rVV10": {"on_each_member's_sign": {"agree": 5, "disagree": 0}, "on_each_pair's_order": {"agree": 10, "disagree": 0}, "mean_difference": 0.048, "mean_absolute_difference_as_percent_of_the_mean_size": 10.5, "mean_absolute_difference_in_changes_between_members_as_percent_of_their_mean_size": 5.6}, "HSE06 against r²SCAN+rVV10": {"on_each_member's_sign": {"agree": 5, "disagree": 0}, "on_each_pair's_order": {"agree": 10, "disagree": 0}, "mean_difference": 0.11, "mean_absolute_difference_as_percent_of_the_mean_size": 24.0, "mean_absolute_difference_in_changes_between_members_as_percent_of_their_mean_size": 12.6}}}, {"quantity": "the energy to take off SiF(g), in eV", "methods_and_checks": ["r²SCAN+rVV10. Each value is one local removal from the lowest structure that a search found, with ligands from within 5 Å. What stays behind was only relaxed, so a value is an upper bound, and can jump by several eV between members with the atom that was within reach and how well its hole heals. All the methods share those structures, so their agreement doesn't make such a jump a trend in etching. None has been checked against a measurement. RPBE, rev-vdW-DF2 and HSE06 are single points on the r²SCAN+rVV10 structures and lattice, and of those only rev-vdW-DF2 has dispersion. The cell keeps the untreated lattice, so a modified layer can be strained. Energies have no zero-point, thermal or spin–orbit terms, and none is a barrier."], "members": [{"member": "0.7 per nm², or 1/12 for each (1×1) cell of the unreconstructed face", "note": "Bonds cut: 4 Si–Si and 1 Si–F. It had none of its 1 ligand, and took 1 from other atoms. With the rest in its lowest known form it would be 4.71 eV in r²SCAN+rVV10.", "r²SCAN+rVV10": 4.85, "RPBE": 4.44, "rev-vdW-DF2": 4.82, "HSE06": 4.7}, {"member": "2.0 per nm², or 1/4 for each (1×1) cell of the unreconstructed face", "note": "Bonds cut: 3 Si–Si. It had 1 of its 1 ligand already.", "r²SCAN+rVV10": 4.72, "RPBE": 4.32, "rev-vdW-DF2": 4.63, "HSE06": 4.62}], "agreement": {"margin": 0.03, "all methods": {"on_each_member's_sign": {"agree": 2, "disagree": 0}, "on_each_pair's_order": {"agree": 1, "disagree": 0}}, "RPBE against r²SCAN+rVV10": {"on_each_member's_sign": {"agree": 2, "disagree": 0}, "on_each_pair's_order": {"agree": 1, "disagree": 0}, "mean_difference": -0.405, "mean_absolute_difference_as_percent_of_the_mean_size": 8.5, "mean_absolute_difference_in_changes_between_members_as_percent_of_their_mean_size": 7.7}, "rev-vdW-DF2 against r²SCAN+rVV10": {"on_each_member's_sign": {"agree": 2, "disagree": 0}, "on_each_pair's_order": {"agree": 1, "disagree": 0}, "mean_difference": -0.06, "mean_absolute_difference_as_percent_of_the_mean_size": 1.3, "mean_absolute_difference_in_changes_between_members_as_percent_of_their_mean_size": 46.2}, "HSE06 against r²SCAN+rVV10": {"on_each_member's_sign": {"agree": 2, "disagree": 0}, "on_each_pair's_order": {"agree": 1, "disagree": 0}, "mean_difference": -0.125, "mean_absolute_difference_as_percent_of_the_mean_size": 2.6, "mean_absolute_difference_in_changes_between_members_as_percent_of_their_mean_size": 38.5}}}, {"quantity": "the energy to take off SiF₂(g), in eV", "methods_and_checks": ["r²SCAN+rVV10. Each value is one local removal from the lowest structure that a search found, with ligands from within 5 Å. What stays behind was only relaxed, so a value is an upper bound, and can jump by several eV between members with the atom that was within reach and how well its hole heals. All the methods share those structures, so their agreement doesn't make such a jump a trend in etching. None has been checked against a measurement. RPBE, rev-vdW-DF2 and HSE06 are single points on the r²SCAN+rVV10 structures and lattice, and of those only rev-vdW-DF2 has dispersion. The cell keeps the untreated lattice, so a modified layer can be strained. Energies have no zero-point, thermal or spin–orbit terms, and none is a barrier."], "members": [{"member": "3.9 per nm², or 1/2 for each (1×1) cell of the unreconstructed face", "note": "Bonds cut: 2 Si–Si, 1 Si–H and 1 Si–F. It had 1 of its 2 ligands, and took 1 from other atoms. With the rest in its lowest known form it would be 2.68 eV in r²SCAN+rVV10.", "r²SCAN+rVV10": 3.54, "RPBE": 2.9, "rev-vdW-DF2": 3.3, "HSE06": 3.33}, {"member": "5.9 per nm², or 3/4 for each (1×1) cell of the unreconstructed face", "note": "Bonds cut: 1 Si–Si and 1 Si–F. It had 2 of its 2 ligands already.", "r²SCAN+rVV10": 2.38, "RPBE": 1.59, "rev-vdW-DF2": 1.97, "HSE06": 2.02}, {"member": "7.8 per nm², or 1 for each (1×1) cell of the unreconstructed face", "note": "Bonds cut: 1 Si–Si and 1 Si–H. It had 2 of its 2 ligands already.", "r²SCAN+rVV10": 1.69, "RPBE": 0.83, "rev-vdW-DF2": 1.31, "HSE06": 1.26}], "agreement": {"margin": 0.03, "all methods": {"on_each_member's_sign": {"agree": 3, "disagree": 0}, "on_each_pair's_order": {"agree": 3, "disagree": 0}}, "RPBE against r²SCAN+rVV10": {"on_each_member's_sign": {"agree": 3, "disagree": 0}, "on_each_pair's_order": {"agree": 3, "disagree": 0}, "mean_difference": -0.763, "mean_absolute_difference_as_percent_of_the_mean_size": 30.1, "mean_absolute_difference_in_changes_between_members_as_percent_of_their_mean_size": 11.9}, "rev-vdW-DF2 against r²SCAN+rVV10": {"on_each_member's_sign": {"agree": 3, "disagree": 0}, "on_each_pair's_order": {"agree": 3, "disagree": 0}, "mean_difference": -0.343, "mean_absolute_difference_as_percent_of_the_mean_size": 13.5, "mean_absolute_difference_in_changes_between_members_as_percent_of_their_mean_size": 9.2}, "HSE06 against r²SCAN+rVV10": {"on_each_member's_sign": {"agree": 3, "disagree": 0}, "on_each_pair's_order": {"agree": 3, "disagree": 0}, "mean_difference": -0.333, "mean_absolute_difference_as_percent_of_the_mean_size": 13.1, "mean_absolute_difference_in_changes_between_members_as_percent_of_their_mean_size": 11.9}}}, {"quantity": "the energy to take off SiF₄(g), in eV", "methods_and_checks": ["r²SCAN+rVV10. Each value is one local removal from the lowest structure that a search found, with ligands from within 5 Å. What stays behind was only relaxed, so a value is an upper bound, and can jump by several eV between members with the atom that was within reach and how well its hole heals. All the methods share those structures, so their agreement doesn't make such a jump a trend in etching. None has been checked against a measurement. RPBE, rev-vdW-DF2 and HSE06 are single points on the r²SCAN+rVV10 structures and lattice, and of those only rev-vdW-DF2 has dispersion. The cell keeps the untreated lattice, so a modified layer can be strained. Energies have no zero-point, thermal or spin–orbit terms, and none is a barrier."], "members": [{"member": "3.9 per nm², or 1/2 for each (1×1) cell of the unreconstructed face", "note": "Bonds cut: 2 Si–Si, 1 Si–H and 3 Si–F. It had 1 of its 4 ligands, and took 3 from other atoms. With the rest in its lowest known form it would be 2.40 eV in r²SCAN+rVV10.", "r²SCAN+rVV10": 3.1, "RPBE": 2.81, "rev-vdW-DF2": 3.31, "HSE06": 3.06}, {"member": "5.9 per nm², or 3/4 for each (1×1) cell of the unreconstructed face", "note": "Bonds cut: 3 Si–Si, 1 Si–H and 4 Si–F. It had none of its 4 ligands, and took 4 from other atoms.", "r²SCAN+rVV10": 7.14, "RPBE": 5.8, "rev-vdW-DF2": 6.28, "HSE06": 6.8}, {"member": "7.8 per nm², or 1 for each (1×1) cell of the unreconstructed face", "note": "Bonds cut: 1 Si–Si and 1 Si–F. It had 3 of its 4 ligands, and took 1 from other atoms.", "r²SCAN+rVV10": 1.12, "RPBE": 0.56, "rev-vdW-DF2": 1.08, "HSE06": 0.79}], "agreement": {"margin": 0.03, "all methods": {"on_each_member's_sign": {"agree": 3, "disagree": 0}, "on_each_pair's_order": {"agree": 3, "disagree": 0}}, "RPBE against r²SCAN+rVV10": {"on_each_member's_sign": {"agree": 3, "disagree": 0}, "on_each_pair's_order": {"agree": 3, "disagree": 0}, "mean_difference": -0.73, "mean_absolute_difference_as_percent_of_the_mean_size": 19.3, "mean_absolute_difference_in_changes_between_members_as_percent_of_their_mean_size": 17.4}, "rev-vdW-DF2 against r²SCAN+rVV10": {"on_each_member's_sign": {"agree": 3, "disagree": 0}, "on_each_pair's_order": {"agree": 3, "disagree": 0}, "mean_difference": -0.23, "mean_absolute_difference_as_percent_of_the_mean_size": 9.8, "mean_absolute_difference_in_changes_between_members_as_percent_of_their_mean_size": 17.8}, "HSE06 against r²SCAN+rVV10": {"on_each_member's_sign": {"agree": 3, "disagree": 0}, "on_each_pair's_order": {"agree": 3, "disagree": 0}, "mean_difference": -0.237, "mean_absolute_difference_as_percent_of_the_mean_size": 6.2, "mean_absolute_difference_in_changes_between_members_as_percent_of_their_mean_size": 5.0}}}, {"quantity": "the energy to take off SiF₃(g), in eV", "methods_and_checks": ["r²SCAN+rVV10. Each value is one local removal from the lowest structure that a search found, with ligands from within 5 Å. What stays behind was only relaxed, so a value is an upper bound, and can jump by several eV between members with the atom that was within reach and how well its hole heals. All the methods share those structures, so their agreement doesn't make such a jump a trend in etching. None has been checked against a measurement. RPBE, rev-vdW-DF2 and HSE06 are single points on the r²SCAN+rVV10 structures and lattice, and of those only rev-vdW-DF2 has dispersion. The cell keeps the untreated lattice, so a modified layer can be strained. Energies have no zero-point, thermal or spin–orbit terms, and none is a barrier."], "members": [{"member": "5.9 per nm², or 3/4 for each (1×1) cell of the unreconstructed face", "note": "Bonds cut: 1 Si–Si. It had 3 of its 3 ligands already.", "r²SCAN+rVV10": 3.24, "RPBE": 2.7, "rev-vdW-DF2": 3.21, "HSE06": 3.06}, {"member": "7.8 per nm², or 1 for each (1×1) cell of the unreconstructed face", "note": "Bonds cut: 1 Si–Si. It had 3 of its 3 ligands already.", "r²SCAN+rVV10": 2.89, "RPBE": 2.37, "rev-vdW-DF2": 2.82, "HSE06": 2.71}], "agreement": {"margin": 0.03, "all methods": {"on_each_member's_sign": {"agree": 2, "disagree": 0}, "on_each_pair's_order": {"agree": 1, "disagree": 0}}, "RPBE against r²SCAN+rVV10": {"on_each_member's_sign": {"agree": 2, "disagree": 0}, "on_each_pair's_order": {"agree": 1, "disagree": 0}, "mean_difference": -0.53, "mean_absolute_difference_as_percent_of_the_mean_size": 17.3, "mean_absolute_difference_in_changes_between_members_as_percent_of_their_mean_size": 5.7}, "rev-vdW-DF2 against r²SCAN+rVV10": {"on_each_member's_sign": {"agree": 2, "disagree": 0}, "on_each_pair's_order": {"agree": 1, "disagree": 0}, "mean_difference": -0.05, "mean_absolute_difference_as_percent_of_the_mean_size": 1.6, "mean_absolute_difference_in_changes_between_members_as_percent_of_their_mean_size": 11.4}, "HSE06 against r²SCAN+rVV10": {"on_each_member's_sign": {"agree": 2, "disagree": 0}, "on_each_pair's_order": {"agree": 1, "disagree": 0}, "mean_difference": -0.18, "mean_absolute_difference_as_percent_of_the_mean_size": 5.9, "mean_absolute_difference_in_changes_between_members_as_percent_of_their_mean_size": 0.0}}}]}